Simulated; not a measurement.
{"formula": "Cu4Au4Ga", "space_group": "I4/mmm", "property": "electric field gradients and quadrupole couplings", "method": {"name": "r²SCAN", "program": "dft", "known_error": "These runs use's own PAW data, which differ from the ground state's."}, "notes": ["The gradients are for atoms at rest. Vzz is the tensor's principal value of largest size. A coupling is the size of eQVzz/h, for the isotope's tabulated quadrupole moment Q (Stone, IAEA, INDC(NDS)-0833, 2021).", "Spin–orbit coupling is left out, which can move the gradients at and beside Au. In our tests it moved some heavy elements' by next to nothing, and Bi's in Bi₂Se₃ by over half."], "caution": "Some of these results are doubtful; see the notes after them.", "structure": {"cell": {"a": 8.681, "c": 3.518}, "sites": [["Cu", "8i", 0.3509, 0, 0], ["Au", "8h", 0.3354, 0.3354, 0], ["Ga", "2a", 0, 0, 0]], "relaxed_in": "r²SCAN", "starting_structure": "a calculated one from the Alexandria database"}, "values": {"sites": {"Cu": {"Vzz_1e21_V_per_m2": 0.1, "asymmetry": 0.36, "isotope": "63Cu", "quadrupole_coupling_size_MHz": 0.534, "highest_NQR_line_MHz": 0.273}, "Au": {"Vzz_1e21_V_per_m2": 7.04, "asymmetry": 0.11, "Vzz_axis": "along c", "isotope": "197Au", "quadrupole_coupling_size_MHz": 93.1, "highest_NQR_line_MHz": 46.6}, "Ga": {"Vzz_1e21_V_per_m2": -0.8, "asymmetry": 0.0, "isotope": "69Ga", "quadrupole_coupling_size_MHz": 3.29, "highest_NQR_line_MHz": 1.65}}}, "ground_state": {"method": "r²SCAN", "program": "dft", "energy_above_hull_meV_per_atom": 59, "magnetic_order": "none"}, "notes_on_the_results": {"notes": ["By Löwdin's projections in the DFT code, Au's d orbitals hold 9.70 electrons, and dxy + dx²−y² − (dxz + dyz)/2 − dz² is +0.01, with z along the axis of Vzz. These counts move charge from anions to cations, so they compare only between sites with like neighbours, and to about 0.03 electron. A positive imbalance makes Vzz more positive, but uneven p orbitals, which aren't counted, often outweigh it.", "The gradient at Au is less sure than the known error says. Those of linear gold(I) were 11 to 38% too small, and those of square-planar gold(III) up to 1.9 mm/s off, most of all where the measured one is near zero.", "At Cu and Ga, a coarser mesh of k-points may change the gradient by up to a quarter, or by 0.04 × 10²¹ V/m² where it is small."]}, "run_times": {"this_property": ["r²SCAN single point with electric field gradients (9 atoms, 3,000 k-points): 1.7 min on 4 vCPUs (Intel Xeon).", "r²SCAN single point with electric field gradients on a coarser k-mesh as a check (9 atoms, 1,440 k-points): 73 s on 4 vCPUs (Intel Xeon).", "r²SCAN single point (9 atoms, 648 k-points): 26 s on 4 vCPUs (AMD EPYC).", "Together these used 13 vCPU-minutes."]}}